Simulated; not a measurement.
{"formula": "MgCd7O8", "space_group": "P3m1", "property": "elastic stiffness", "method": {"name": "r²SCAN, from the stresses under strains of about 1% with the atoms relaxed, at 0 K", "program": "dft", "known_error": "In our tests of r²SCAN on semiconductors and insulators without moments, the bulk modulus was typically 6% from the measured one (167 crystals), and the shear modulus 4%, mostly too high (57)."}, "notes": ["The constants are the independent ones, in Voigt's notation, with x along a and y in the plane of a and b.", "The first three moduli are a polycrystal's, as Hill's means of Reuss's and Voigt's bounds, and they give the sound speeds and the Debye temperature. The hydrostatic bulk modulus is a single crystal's, in the limit of zero pressure. The minimum conductivity is Cahill's estimate of what vibrations alone would carry in the same solid fully disordered, at high temperature, and isn't the crystal's.", "An elastically stable crystal can still have unstable vibrations.", "The remaining notes are on the crystal's structure and ground state.", "The gap of an oxide of Zn, Cd, In or tetravalent Sn in r²SCAN is often half the real one."], "values": {"bulk_modulus_GPa": 106, "shear_modulus_GPa": 19.0, "young_modulus_GPa": 53.8, "poisson_ratio": 0.42, "elastically_stable": true, "elastic_constants_GPa": {"C11": 143, "C12": 106, "C13": 93.4, "C33": 109, "C44": 21.8, "C14": -0.4}, "density_g_per_cm3": 6.23, "hydrostatic_bulk_modulus_GPa": 104, "bulk_modulus_bounds_GPa": [104, 109], "shear_modulus_bounds_GPa": [18.7, 19.3], "universal_anisotropy_index": 0.19, "bulk_over_shear_modulus": 5.59, "young_moduli_along_x_y_z_GPa": [52.4, 52.4, 38.6], "linear_compressibilities_along_x_y_z_per_TPa": [1.6, 1.6, 6.44], "longitudinal_sound_speed_km_per_s": 4.59, "transverse_sound_speed_km_per_s": 1.75, "mean_sound_speed_km_per_s": 1.98, "debye_temperature_K": 236, "minimum_lattice_thermal_conductivity_W_per_m_K": 0.72}, "structure": {"cell": {"a": 7.184, "c": 5.597}, "sites": [["Mg", "1a", 0, 0, 0], ["Cd", "1b", "1/3", "2/3", 0.4919], ["Cd", "3d", 0.5026, 0.4974, 0.9916], ["Cd", "3d", 0.8376, 0.1624, 0.498], ["O", "1a", 0, 0, 0.3512], ["O", "1b", "1/3", "2/3", 0.8873], ["O", "3d", 0.5019, 0.4981, 0.3877], ["O", "3d", 0.8464, 0.1536, 0.8947]], "relaxed_in": "r²SCAN", "starting_structure": "a calculated one, made by putting other elements into a structure from the Materials Project or the Crystallography Open Database and relaxing it with the learned potential PET-OMat"}, "ground_state": {"method": "r²SCAN", "program": "dft", "energy_above_hull_meV_per_atom": 89, "magnetic_order": "none"}, "run_times": {"this_property": ["r²SCAN relaxation in a fixed cell for the elastic constants, 5 runs (16 atoms, 243 k-points): from 62 s (2 steps) to 4.3 min (4 steps) on 4 vCPUs, summing to 15 min."]}}